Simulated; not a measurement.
{"formula": "Ti6Co5Cu", "space_group": "Immm", "property": "plasma frequency and Fermi velocity", "method": {"name": "r²SCAN", "program": "The DFT code and BoltzTraP2 26.3.1", "known_error": "In our tests on 28 metals, its plasma frequencies missed the measured ones by 13% in the median and were mostly too high, most of all in the magnets Fe and FeSn, at 1.7 and 2.6 times the measured."}, "notes": ["BoltzTraP2 interpolated the bands from 4232 irreducible k-points. The sums over the Fermi surface are at 300 K, without spin–orbit coupling. The plasma frequency is Drude's, unscreened. All electrons are taken to have one mean free path λ, which isn't calculated. Correlations that make electrons heavier are left out.", "These are the figures of the magnetic order that is given, and can change much with that order.", "The remaining notes are on the crystal's structure and ground state.", "r²SCAN puts the magnetic metals Cr, Fe and Co too low in energy beside many of their compounds, so one that has been made can seem unstable, most of all where that element is among its competing phases.", "r²SCAN can give a metal moments that are too large, or that the real one lacks, and can choose the wrong order."], "values": {"plasma_frequency_eV": 3.85, "rms_fermi_velocity_1e5_m_per_s": 3.47, "resistivity_times_mean_free_path_1e-16_ohm_m2": 12.6, "lowest_plasma_frequency_eV": 3.76, "highest_plasma_frequency_eV": 3.98, "resistivity_times_mean_free_path_along_best_axis_1e-16_ohm_m2": 11.7, "resistivity_times_mean_free_path_along_worst_axis_1e-16_ohm_m2": 13.5, "spin_polarisation_of_current_percent": 63}, "structure": {"cell": {"a": 4.248, "b": 6.001, "c": 12.742}, "sites": [["Ti", "4g", 0, 0.2469, 0], ["Ti", "8l", 0, 0.2512, 0.3321], ["Co", "2b", 0, 0.5, 0.5], ["Co", "4i", 0, 0, 0.1668], ["Co", "4j", 0.5, 0, 0.334], ["Cu", "2c", 0.5, 0.5, 0]], "relaxed_in": "r²SCAN", "starting_structure": "a calculated one from the Alexandria database"}, "ground_state": {"method": "r²SCAN", "program": "dft", "energy_above_hull_meV_per_atom": 27, "magnetic_order": "ferromagnetic"}, "notes_on_the_results": {"notes": ["The plasma frequency is 3.98 eV along b, 3.81 along a and 3.76 along c, with a root mean square of 3.85.", "The resistivity times λ is 11.7 × 10⁻¹⁶ Ω m² along b, 12.6 along a and 13.5 along c, with a harmonic mean of 12.6.", "The mean plasma frequency is 3.48 eV for the majority spin and 1.65 eV for the minority spin, which add in squares. In these sums the two spins have 0.43 and 0.20 states per eV and atom, with root-mean-square velocities of 3.80 and 2.63 × 10⁵ m/s. With one relaxation time, the current's spin polarisation is 63%, in favour of the majority spin."]}, "run_times": {"this_property": ["r²SCAN single point with band energies, 22 runs (12 atoms, 512 k-points, spin-polarised): from 22 s (bands at 93 k-points) to 61 s (bands at 423 k-points) on 16 vCPUs (AMD EPYC), summing to 18 min.", "BoltzTraP2, band interpolation and Boltzmann transport, 4 runs (12 atoms): from 4 s (17 bands, 93 irreducible k-points) to 15 s (16 bands, 1,455 irreducible k-points) on 4 vCPUs (AMD EPYC), summing to 31 s.", "BoltzTraP2, band interpolation and Boltzmann transport (12 atoms, 16 bands, 4,232 irreducible k-points): 94 s on 32 vCPUs (AMD EPYC).", "Together these used 5.7 vCPU-hours."]}}